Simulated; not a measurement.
{"formula": "K2AgCuF6", "space_group": "Fm-3m", "property": "refractive index and optical absorption", "method": {"name": "r²SCAN by independent particles, moved to HSE06's gap, without excitons, local fields, phonons or spin–orbit coupling", "program": "dft", "known_error": "We have no test on magnets, and in our tests on 54 other crystals with direct gaps over 1.2 eV, it missed the refractive index measured below the gap by 3% on average."}, "notes": ["HSE06 can hold up moments and open a false gap in a compound of more than divalent copper that is really a metal.", "The onsets share the error of HSE06's gap. In our tests on 44 magnetic insulators of 3d metals, HSE06 missed the measured gap, mostly an edge of absorption, by 0.7 eV on average, and was usually too wide.", "The remaining notes are on the crystal's structure and ground state.", "A non-collinear magnetic order, of which none was calculated, may be lower.", "r²SCAN can choose the wrong magnetic order, or give one to a crystal that really has none."], "caution": "Some of these results are doubtful; see the notes after them.", "structure": {"cell": {"a": 8.368}, "sites": [["K", "8c", 0.25, 0.25, 0.25], ["Ag", "4a", 0, 0, 0], ["Cu", "4b", 0.5, 0.5, 0.5], ["F", "24e", 0.2702, 0, 0]], "relaxed_in": "r²SCAN", "starting_structure": "a calculated one from the Open Quantum Materials Database"}, "values": {"refractive_index_at_long_wavelengths": 2.63, "electronic_permittivity": 6.89, "refractive_index_at_589_nm": 1.65, "abbe_number": null, "onset_of_direct_absorption_at_1_per_μm_eV": 1.23, "onset_above_band_gap_eV": 0.0, "onset_of_direct_absorption_at_10_per_μm_eV": 1.55, "direct_absorption_at_589_nm_per_μm": 71, "efficiency_of_an_ideal_solar_cell_0.5_μm_thick_by_direct_absorption_percent": 32.7}, "ground_state": {"method": "r²SCAN", "program": "dft", "energy_above_hull_meV_per_atom": 0, "magnetic_order": "antiferromagnetic"}, "notes_on_the_results": {"notes": ["Every transition is moved up by 0.85 eV, which makes the least direct gap 1.23 eV, as in HSE06. That is also its band gap, to within 0.02 eV.", "The transition across r²SCAN's least direct gap is weak: its Kane energy 2|p|²/m is 0.10 eV, as a mean over polarisations. No transition at that point up to 3.0 eV higher has a mean Kane energy of 1 eV.", "Some polarisation reaches 1 per μm at 1.23 eV, and at 1.47 eV all of them do, a spread of 0.24 eV.", "Up to 8 eV, the mean ε₂, smoothed by 0.1 eV, has 5 peaks, of which the lowest in energy and the most prominent are 22 at 1.9 eV, 0.46 at 3.6 eV, 0.78 at 6.2 eV and 0.83 at 6.8 eV.", "Light of 589 nm lies above the direct gap, so the index there is the real part of a complex one, which we haven't tested and which can change fast with the wavelength. The mean index doesn't rise from 656 nm to 486, where it is 3.93 and 0.37, so it has no Abbe number.", "Sunlight (AM1.5G) offers 38.9 mA/cm² above the band gap of 1.22 eV, of which a film 500 nm thick on a mirror, with no reflection at its front, absorbs 38.3. With only the radiative loss of a perfect absorber with that gap, a film's efficiency would be 32.7%. That is as uncertain as the absorption near the edge.", "The shift exceeds the gap that it corrects, so the strength of the absorption near the edge is uncertain. Where that absorption is strong, the index is uncertain too, even at long wavelengths. In a magnet one shift for all transitions is crude, and those within an ion's own shell, which colour many such crystals, are missing. Its magnetic order, with its orbitals, has less symmetry than the given structure, and so adds to any difference between polarisations. Domains, or warmth, would average that part out.", "The order of its spins splits polarisations that the given structure makes alike, so the spread of the onsets is unsure, and the birefringence may owe something to that order.", "The remaining notes are on the crystal's structure and ground state.", "Without a U, the gap in r²SCAN of a compound with moments on an open d shell can be several times too narrow."]}, "run_times": {"this_property": ["HSE06 single point with band energies (20 atoms, 36 k-points, bands at 3 k-points, spin-polarised): 60 s on 16 vCPUs (Intel Xeon).", "r²SCAN single point with independent-particle optics (20 atoms, 196 k-points, 160 bands, k·p interpolation between the k-points, spin-polarised): 67 s on 16 vCPUs (Intel Xeon).", "r²SCAN single point with independent-particle optics (20 atoms, 196 k-points, 1 k-point for the optics, 24 empty bands, spin-polarised): 20 s on 16 vCPUs (AMD EPYC).", "Together these used 39 vCPU-minutes."]}}